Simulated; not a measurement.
{"material": "amorphous Ga₀.₈Ta₀.₂O₁.₇ on monolayer WS₂", "family": "amorphous insulators on monolayer channels", "design": {"channel": "WS2", "host": "Ga", "guest": "Ta", "share": 0.2, "nitrogen": 0}, "what": "one periodic stack of amorphous Ga₀.₈Ta₀.₂O₁.₇ and monolayer WS₂, with two interfaces", "formula": "Ga37Ta9W12H8O82S24", "method": "A stack is periodic, with one perfect trigonal prismatic sheet of 12 formula units between the two faces of a film of the insulator. The film was melted and quenched alone by the learned potential PET-MAD, with every mass set to 25 u, and four hydrogens on each face, which extra anions balance (two H₂O in an oxide). Restraints kept it within 21 Å, the anions apart, and each hydrogen on an anion near its face. That potential, with D3's dispersion, laid the sheet on the film and set the stack's height. Then r²SCAN+rVV10 relaxed its atoms for up to about eight steps at Γ, and r²SCAN at one other k-point lined up the sheet and the film's middle by the potentials at their atoms. The insulator's edges are medians over 6 cells of the glass alone, which PET-MAD quenched and r²SCAN relaxed. They are from PBE0 with 1/ε∞ of exact exchange, in one snapshot of PET-MAD's zero-point and 300 K vibrations. The sheet is cut from the 2H crystal, as r²SCAN+rVV10 relaxes that. Its edges are the free sheet's in HSE06, each moved as spin–orbit coupling moves r²SCAN's. The code is our DFT code, but for the crystal, the spin–orbit shifts and the glass's ε∞, which are VASP's.", "check_against_measurements": {"summary": "This method failed its check, against 20 barriers for holes by photoemission on MoS₂ and WS₂ of one or more layers. A change of insulator was 1.31 eV off (root mean square), where 0.5 was allowed and predicting no change gives 1.28. The values were 1.0 eV off, and the worst, one each of TiO₂ and ZnO, 2.5 eV. Three changes of channel on silica were 0.95 eV off, against 0.57. Six conduction edges by internal photoemission were from 0.4 eV too low to 1.4 eV too high. These figures are from before hydrogen was tethered to the anions in the melt. The channel's gap, which the barrier for electrons subtracts, is unchecked, as are the density, the permittivity and the bonds.", "properties": {}}, "caveats": ["The barriers rest on the dipoles of the film's faces, which the potential and the assumed amount of hydrogen set, and the standard errors leave that out. The potential feels no long-range field, and nothing keeps a film unpolarised. So a stack's barriers are for the film's middle, between faces whose own can differ by 2 eV. An insulator that is grown on a sheet may meet it quite differently, and its screening of the sheet's gap isn't included.", "A stack has a gap if r²SCAN gives it over 0.3 eV at its one k-point. The others are averaged in, and the mean is unsound if they are the majority.", "By our own rule, a cell is partly crystallised if its cations' strongest Bragg peak is over half a perfect crystal's. Glassy ones have 0.15 to 0.4 of it, and some lie between.", "The hybrid's gaps of these glasses can miss those of real films by about 2 eV either way. Silica's is 9.9 eV against a measured 8.9 (Afanas'ev and Stesmans, 2000).", "The quick quench leaves defects in some films, such as molecules of water, or silicon with under four anions."], "this_stack": {"electron_barrier_ev": 0.961, "hole_barrier_ev": 2.43, "r2scan_gap_at_one_k_point_ev": 2.461}, "mean_of_all_stacks": {"electron_barrier_ev": 0.358, "hole_barrier_ev": 3.028, "percent_with_a_gap": 100.0}, "partly_crystallised": false, "strongest_bragg_peak_of_the_cations": 0.207, "closest_pair_across_without_hydrogen": {"atoms": "S–O", "angstrom": 2.95}, "hydrogens_on_no_anion": 0, "oxygens_with_two_or_more_hydrogens": 1, "quench_ps": 15.0, "structure_from_learned_potential": {"lattice_angstrom": [[10.97, 0.0, 0.0], [-5.485, 9.5, 0.0], [0.0, 0.0, 25.343]], "sites_fractional": [["W", 0.1742, 0.6657, 0.0683], ["S", 0.8411, 0.3317, 0.0065], ["S", 0.8415, 0.3329, 0.1299], ["W", 0.3413, 0.9991, 0.069], ["S", 0.008, 0.6658, 0.0064], ["S", 0.0077, 0.6658, 0.13], ["W", 0.175, 0.1659, 0.0691], ["S", 0.842, 0.833, 0.0061], ["S", 0.8406, 0.8316, 0.1297], ["W", 0.3395, 0.4979, 0.0682], ["S", 0.0088, 0.1653, 0.0073], ["S", 0.0076, 0.1662, 0.1302], ["W", 0.5076, 0.8337, 0.0676], ["S", 0.1741, 0.4986, 0.0065], ["S", 0.1739, 0.499, 0.1299], ["W", 0.5088, 0.3329, 0.0693], ["S", 0.1756, 0.0005, 0.0072], ["S", 0.174, 0.9989, 0.1305], ["W", 0.6763, 0.6657, 0.0675], ["S", 0.3426, 0.3329, 0.0082], ["S", 0.3416, 0.3337, 0.1307], ["W", 0.8409, 0.9984, 0.0683], ["S", 0.5074, 0.6652, 0.0063], ["S", 0.5077, 0.6655, 0.1274], ["W", 0.6742, 0.1657, 0.0685], ["S", 0.3408, 0.8332, 0.0065], ["S", 0.3415, 0.8318, 0.1301], ["W", 0.8416, 0.4992, 0.0682], ["S", 0.5073, 0.1663, 0.0072], ["S", 0.5082, 0.1662, 0.1308], ["W", 0.008, 0.8323, 0.0682], ["S", 0.6742, 0.4973, 0.0067], ["S", 0.6763, 0.5013, 0.1298], ["W", 0.0076, 0.3323, 0.0682], ["S", 0.675, 0.9999, 0.0065], ["S", 0.6739, 0.9982, 0.1298], ["O", 0.7358, 0.7703, 0.3908], ["Ga", 0.2576, 0.8213, 0.3055], ["O", 0.821, 0.578, 0.6874], ["O", 0.3765, 0.6579, 0.6413], ["O", 0.2654, 0.7216, 0.5552], ["O", 0.0551, 0.3151, 0.8973], ["O", 0.9451, 0.1529, 0.7231], ["Ta", 0.8548, 0.8029, 0.4503], ["Ga", 0.7335, 0.3633, 0.3727], ["Ga", 0.4006, 0.2337, 0.8541], ["O", 0.6557, 0.6385, 0.7604], ["Ga", 0.5163, 0.137, 0.5982], ["Ga", 0.9781, 0.6894, 0.6491], ["O", 0.0967, 0.1256, 0.5277], ["O", 0.177, 0.8209, 0.4796], ["Ta", 0.9537, 0.1228, 0.4724], ["O", 0.5482, 0.9245, 0.3679], ["O", 0.0045, 0.9926, 0.4413], ["O", 0.6851, 0.6285, 0.6051], ["O", 0.4515, 0.8392, 0.7152], ["Ga", 0.7844, 0.6268, 0.546], ["O", 0.5984, 0.563, 0.8918], ["O", 0.8307, 0.0962, 0.4031], ["O", 0.1635, 0.7397, 0.6601], ["Ga", 0.9567, 0.6386, 0.3506], ["Ga", 0.6354, 0.5872, 0.3698], ["Ta", 0.3652, 0.2729, 0.4077], ["Ga", 0.1387, 0.2512, 0.5891], ["O", 0.4707, 0.4056, 0.8136], ["O", 0.7254, 0.9148, 0.7848], ["O", 0.8877, 0.1682, 0.5362], ["O", 0.0588, 0.2987, 0.4445], ["Ta", 0.6625, 0.5982, 0.6761], ["O", 0.9727, 0.8578, 0.6466], ["O", 0.3918, 0.6211, 0.7602], ["O", 0.3406, 0.9909, 0.7454], ["O", 0.5819, 0.7195, 0.2394], ["Ga", 0.0457, 0.3342, 0.6895], ["O", 0.5014, 0.4728, 0.4164], ["Ga", 0.6003, 0.7866, 0.5211], ["O", 0.5216, 0.6201, 0.3251], ["Ga", 0.9467, 0.354, 0.5641], ["Ga", 0.3041, 0.7568, 0.4828], ["O", 0.8722, 0.6402, 0.4723], ["O", 0.1082, 0.5031, 0.7199], ["Ga", 0.8016, 0.1102, 0.7706], ["Ga", 0.6867, 0.2479, 0.8261], ["Ga", 0.0184, 0.6272, 0.5024], ["O", 0.443, 0.598, 0.5369], ["Ga", 0.4645, 0.5238, 0.2562], ["O", 0.6457, 0.7699, 0.6823], ["O", 0.9326, 0.4686, 0.3813], ["O", 0.2358, 0.2693, 0.3616], ["O", 0.1389, 0.4119, 0.5614], ["O", 0.1444, 0.5803, 0.4691], ["Ga", 0.7842, 0.097, 0.6054], ["O", 0.3524, 0.3176, 0.4846], ["O", 0.8319, 0.2145, 0.8304], ["O", 0.3129, 0.2547, 0.5898], ["Ga", 0.346, 0.4705, 0.8001], ["O", 0.1975, 0.9708, 0.572], ["O", 0.4308, 0.9508, 0.625], ["O", 0.2775, 0.0932, 0.4453], ["Ga", 0.4878, 0.0687, 0.3466], ["O", 0.9965, 0.7931, 0.3929], ["O", 0.1995, 0.3407, 0.6566], ["Ta", 0.681, 0.5565, 0.8225], ["O", 0.9921, 0.2524, 0.3025], ["O", 0.3877, 0.016, 0.2797], ["O", 0.6891, 0.1997, 0.3358], ["Ga", 0.3377, 0.2774, 0.6619], ["O", 0.6409, 0.1243, 0.4652], ["O", 0.2811, 0.2557, 0.9015], ["Ta", 0.6672, 0.2831, 0.502], ["O", 0.9726, 0.0783, 0.6192], ["O", 0.7559, 0.5323, 0.3426], ["O", 0.6651, 0.3623, 0.4374], ["O", 0.9999, 0.9263, 0.7525], ["O", 0.6653, 0.6719, 0.4909], ["O", 0.2771, 0.4239, 0.2559], ["O", 0.7476, 0.4355, 0.813], ["O", 0.4887, 0.8226, 0.4715], ["Ga", 0.545, 0.8398, 0.6417], ["O", 0.2313, 0.1064, 0.8225], ["Ga", 0.5075, 0.4878, 0.5001], ["O", 0.6336, 0.4367, 0.5325], ["O", 0.3962, 0.7834, 0.2822], ["O", 0.1736, 0.3166, 0.799], ["Ga", 0.2476, 0.8466, 0.5999], ["O", 0.4942, 0.4334, 0.6854], ["Ga", 0.2979, 0.5767, 0.578], ["O", 0.761, 0.931, 0.4766], ["Ga", 0.1757, 0.9135, 0.4194], ["O", 0.8391, 0.7282, 0.8409], ["O", 0.5341, 0.1919, 0.8665], ["O", 0.4658, 0.1584, 0.5317], ["Ga", 0.2879, 0.1455, 0.5251], ["O", 0.7295, 0.9741, 0.2901], ["O", 0.5597, 0.4337, 0.2434], ["O", 0.6961, 0.2044, 0.5749], ["O", 0.9176, 0.2924, 0.6328], ["Ga", 0.6439, 0.9766, 0.4341], ["O", 0.9602, 0.0313, 0.8564], ["Ta", 0.5616, 0.8117, 0.3105], ["Ga", 0.1995, 0.028, 0.7584], ["O", 0.6499, 0.8999, 0.58], ["Ga", 0.2722, 0.6542, 0.7013], ["O", 0.8926, 0.8315, 0.5315], ["O", 0.3044, 0.9163, 0.3705], ["O", 0.6421, 0.1401, 0.7585], ["O", 0.4902, 0.1871, 0.6652], ["O", 0.202, 0.1198, 0.6974], ["Ta", 0.501, 0.0425, 0.7059], ["Ga", 0.8786, 0.8904, 0.8085], ["O", 0.0766, 0.7045, 0.2955], ["Ga", 0.0012, 0.0228, 0.6882], ["O", 0.6672, 0.0347, 0.6671], ["Ga", 0.1938, 0.3842, 0.3194], ["O", 0.8781, 0.4142, 0.5114], ["O", 0.9552, 0.6355, 0.5749], ["Ga", 0.5737, 0.7676, 0.7491], ["O", 0.2107, 0.5236, 0.3605], ["Ga", 0.0152, 0.9476, 0.58], ["Ga", 0.084, 0.4606, 0.4125], ["Ta", 0.1208, 0.207, 0.8604], ["O", 0.4754, 0.2267, 0.3641], ["Ga", 0.8165, 0.1303, 0.3342], ["O", 0.3563, 0.5508, 0.8725], ["H", 0.9887, 0.2318, 0.2653], ["H", 0.4375, 0.0176, 0.2481], ["H", 0.5797, 0.7549, 0.2048], ["H", 0.4951, 0.3339, 0.2451], ["H", 0.9687, 0.3004, 0.8791], ["H", 0.4362, 0.548, 0.8903], ["H", 0.6646, 0.6352, 0.9151], ["H", 0.2708, 0.497, 0.8932]]}, "structure_after_r2scan": {"lattice_angstrom": [[10.97, 0.0, 0.0], [-5.485, 9.5, 0.0], [0.0, 0.0, 25.343]], "sites_fractional": [["W", 0.247, 0.6535, 0.0649], ["S", 0.9121, 0.3198, 0.0034], ["S", 0.914, 0.3207, 0.1271], ["W", 0.4133, 0.9873, 0.0649], ["S", 0.0803, 0.6531, 0.0028], ["S", 0.0806, 0.6541, 0.1267], ["W", 0.2465, 0.1534, 0.0642], ["S", 0.9136, 0.8205, 0.0026], ["S", 0.9139, 0.82, 0.1267], ["W", 0.4124, 0.4858, 0.0648], ["S", 0.0786, 0.1529, 0.0029], ["S", 0.0801, 0.1535, 0.1265], ["W", 0.5804, 0.8214, 0.0651], ["S", 0.2464, 0.4864, 0.0029], ["S", 0.2464, 0.4868, 0.1269], ["W", 0.5807, 0.3206, 0.0653], ["S", 0.2471, 0.987, 0.0025], ["S", 0.2462, 0.987, 0.1265], ["W", 0.7481, 0.6533, 0.0647], ["S", 0.4153, 0.3207, 0.0032], ["S", 0.4115, 0.3184, 0.1264], ["W", 0.9129, 0.9864, 0.0648], ["S", 0.58, 0.6548, 0.0039], ["S", 0.5807, 0.6522, 0.1257], ["W", 0.7465, 0.1535, 0.0654], ["S", 0.4137, 0.8207, 0.003], ["S", 0.4131, 0.8207, 0.1269], ["W", 0.9136, 0.4871, 0.065], ["S", 0.5804, 0.154, 0.0032], ["S", 0.5796, 0.1535, 0.1273], ["W", 0.0802, 0.8203, 0.0645], ["S", 0.747, 0.4863, 0.0027], ["S", 0.7477, 0.4874, 0.1271], ["W", 0.0798, 0.3202, 0.0647], ["S", 0.7465, 0.9875, 0.003], ["S", 0.7472, 0.9871, 0.1273], ["O", 0.7099, 0.7743, 0.3912], ["Ga", 0.2383, 0.8167, 0.3116], ["O", 0.7987, 0.5803, 0.6872], ["O", 0.3564, 0.662, 0.6414], ["O", 0.2449, 0.7267, 0.5556], ["O", 0.0472, 0.3287, 0.8957], ["O", 0.9235, 0.1529, 0.7237], ["Ta", 0.8323, 0.8049, 0.4509], ["Ga", 0.7089, 0.3607, 0.3757], ["Ga", 0.3851, 0.2394, 0.8548], ["O", 0.6365, 0.6416, 0.7604], ["Ga", 0.4983, 0.1399, 0.6004], ["Ga", 0.9574, 0.6916, 0.6496], ["O", 0.0773, 0.1282, 0.5293], ["O", 0.151, 0.8235, 0.4812], ["Ta", 0.9353, 0.1262, 0.4744], ["O", 0.5313, 0.9296, 0.371], ["O", 0.9855, 0.9935, 0.4431], ["O", 0.6634, 0.6359, 0.6054], ["O", 0.4312, 0.8418, 0.7164], ["Ga", 0.764, 0.6322, 0.5471], ["O", 0.5751, 0.5461, 0.8907], ["O", 0.8159, 0.1032, 0.4053], ["O", 0.1422, 0.7399, 0.6605], ["Ga", 0.9342, 0.6358, 0.3537], ["Ga", 0.616, 0.5888, 0.3713], ["Ta", 0.3506, 0.2763, 0.4095], ["Ga", 0.1189, 0.2555, 0.5908], ["O", 0.4526, 0.4041, 0.8099], ["O", 0.7052, 0.9162, 0.7861], ["O", 0.8683, 0.1717, 0.5379], ["O", 0.0429, 0.3031, 0.4478], ["Ta", 0.6416, 0.6029, 0.6763], ["O", 0.953, 0.8604, 0.6474], ["O", 0.3721, 0.6196, 0.758], ["O", 0.3189, 0.9914, 0.7471], ["O", 0.5555, 0.7342, 0.2398], ["Ga", 0.0253, 0.3353, 0.6915], ["O", 0.4781, 0.4783, 0.4175], ["Ga", 0.579, 0.7916, 0.5222], ["O", 0.5092, 0.6207, 0.3235], ["Ga", 0.9257, 0.3572, 0.5655], ["Ga", 0.2824, 0.7638, 0.483], ["O", 0.848, 0.6419, 0.473], ["O", 0.089, 0.5051, 0.7214], ["Ga", 0.7817, 0.1107, 0.7719], ["Ga", 0.6704, 0.2518, 0.8266], ["Ga", 0.9965, 0.6305, 0.5026], ["O", 0.4214, 0.6028, 0.5369], ["Ga", 0.4506, 0.5349, 0.2541], ["O", 0.6265, 0.7755, 0.6829], ["O", 0.9092, 0.4669, 0.3855], ["O", 0.2181, 0.2684, 0.364], ["O", 0.1183, 0.4155, 0.5629], ["O", 0.125, 0.5864, 0.4687], ["Ga", 0.7664, 0.1007, 0.6074], ["O", 0.3359, 0.3207, 0.4864], ["O", 0.816, 0.2186, 0.8309], ["O", 0.2933, 0.2584, 0.5912], ["Ga", 0.327, 0.4674, 0.7968], ["O", 0.1778, 0.9744, 0.5732], ["O", 0.4104, 0.9534, 0.6262], ["O", 0.2604, 0.0975, 0.4478], ["Ga", 0.4685, 0.0681, 0.3496], ["O", 0.972, 0.7934, 0.3942], ["O", 0.179, 0.342, 0.6585], ["Ta", 0.6623, 0.5556, 0.8217], ["O", 0.9763, 0.2547, 0.3042], ["O", 0.3663, 0.0097, 0.2843], ["O", 0.6714, 0.2009, 0.3382], ["Ga", 0.3175, 0.279, 0.6635], ["O", 0.6277, 0.1345, 0.466], ["O", 0.2689, 0.268, 0.901], ["Ta", 0.6468, 0.2887, 0.5044], ["O", 0.9529, 0.0811, 0.6205], ["O", 0.7346, 0.5309, 0.3454], ["O", 0.6375, 0.3655, 0.4396], ["O", 0.9792, 0.9288, 0.7541], ["O", 0.644, 0.6773, 0.4915], ["O", 0.2648, 0.4222, 0.2575], ["O", 0.7335, 0.4389, 0.8112], ["O", 0.4684, 0.8321, 0.4738], ["Ga", 0.5248, 0.8446, 0.6426], ["O", 0.214, 0.1082, 0.8245], ["Ga", 0.4868, 0.4933, 0.5013], ["O", 0.6135, 0.4425, 0.5342], ["O", 0.3748, 0.7767, 0.291], ["O", 0.1542, 0.3132, 0.797], ["Ga", 0.2272, 0.8497, 0.6012], ["O", 0.4734, 0.4379, 0.6856], ["Ga", 0.2767, 0.582, 0.5781], ["O", 0.7419, 0.9357, 0.478], ["Ga", 0.1503, 0.9188, 0.4214], ["O", 0.8156, 0.7289, 0.8421], ["O", 0.5187, 0.1981, 0.8674], ["O", 0.4472, 0.1609, 0.5338], ["Ga", 0.2694, 0.1497, 0.527], ["O", 0.7133, 0.9767, 0.2937], ["O", 0.5674, 0.4758, 0.2324], ["O", 0.6785, 0.211, 0.5768], ["O", 0.8991, 0.2952, 0.6343], ["Ga", 0.6267, 0.9838, 0.4362], ["O", 0.9431, 0.0372, 0.8569], ["Ta", 0.5477, 0.8135, 0.3148], ["Ga", 0.1784, 0.0295, 0.7602], ["O", 0.6302, 0.905, 0.581], ["Ga", 0.2533, 0.6549, 0.702], ["O", 0.8727, 0.8352, 0.5321], ["O", 0.2836, 0.9161, 0.3757], ["O", 0.6218, 0.1406, 0.7604], ["O", 0.469, 0.1885, 0.6672], ["O", 0.1819, 0.1207, 0.6987], ["Ta", 0.4799, 0.0441, 0.7081], ["Ga", 0.8581, 0.8925, 0.8104], ["O", 0.0575, 0.7023, 0.3002], ["Ga", 0.981, 0.024, 0.6895], ["O", 0.6471, 0.0388, 0.6681], ["Ga", 0.179, 0.3832, 0.3206], ["O", 0.8578, 0.4181, 0.5127], ["O", 0.9343, 0.6395, 0.5754], ["Ga", 0.554, 0.7698, 0.75], ["O", 0.1905, 0.521, 0.3616], ["Ga", 0.9955, 0.9516, 0.5807], ["Ga", 0.0643, 0.4609, 0.4137], ["Ta", 0.1059, 0.2114, 0.8605], ["O", 0.46, 0.2286, 0.3654], ["Ga", 0.8003, 0.1347, 0.336], ["O", 0.3331, 0.5498, 0.8688], ["H", 0.9703, 0.2383, 0.2666], ["H", 0.4167, 0.016, 0.2524], ["H", 0.5654, 0.7818, 0.207], ["H", 0.515, 0.3802, 0.2202], ["H", 0.9588, 0.3107, 0.8786], ["H", 0.4024, 0.5379, 0.8897], ["H", 0.6387, 0.6109, 0.9168], ["H", 0.2421, 0.5019, 0.887]]}, "definitions": "The barrier for holes is the channel's valence edge less the insulator's, and that for electrons is the insulator's conduction edge less the channel's. By our own rule, the glass's valence edge passes over one filled level for every 20 anions, which in oxides usually puts it 0.2 to 0.7 eV under the highest, and with nitrogen can put it further. Its conduction edge passes over up to as many empty levels that are spread over fewer than ten atoms.", "run_times": ["r²SCAN and HSE06 on the channel in our DFT code, 2 runs (3 to 12 atoms): 22 to 28 s each on 16 vCPUs (AMD EPYC, Intel Xeon).", "melt, quench and vibrations of the glass with PET-MAD, 6 runs (119 atoms): 1,304 to 4,100 s each on 4 vCPUs (AMD EPYC, Intel Xeon).", "r²SCAN relaxation of the glass in our DFT code, 6 runs (119 atoms): 457 to 924 s each on 16 vCPUs (AMD EPYC, Intel Xeon).", "levels of the glass in our DFT code, once with HSE06 and twice with dielectric-dependent PBE0, 6 runs (119 atoms): 410 to 1,255 s each on 16 vCPUs (AMD EPYC, Intel Xeon).", "melt and quench of the film with PET-MAD, 16 runs (136 atoms): 1,053 to 2,653 s each on 4 vCPUs (AMD EPYC, Intel Xeon).", "relaxation of the sheet on the film with PET-MAD and D3, 16 runs (172 atoms): 337 to 1,108 s each on 4 vCPUs (AMD EPYC, Intel Xeon).", "r²SCAN+rVV10 relaxation of the stack in our DFT code, 16 runs (172 atoms): 67 to 192 s each on 16 vCPUs (AMD EPYC, Intel Xeon)."]}